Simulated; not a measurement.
{"material": "Ir₂Si on c-BN(110)", "family": "contacts to nitride semiconductors", "design": {"semiconductor": "c-BN", "face": "(110)", "contact": "Ir2Si"}, "name": "Ir₂Si on c-BN(110)", "semiconductor": "c-BN", "semiconductor_face": "(110)", "contact": "Ir2Si", "contact_structure": "Co₂Si type", "contact_space_group": "Pnma", "spin": "none, so any magnetic order is left out", "terminating_element": null, "segregated_element": null, "method": "Periodic cells of alternating semiconductor and contact, each with two interfaces and its own orientation of the contact, which takes the strain. The learned potential PET-MAD chose each cell's endings and arrangement. Our DFT code then relaxed all but the semiconductor's middle in r²SCAN (PAW, 480 eV). A barrier joins r²SCAN's Fermi level to the bulk's HSE06 band edges through the electrostatic potential in that middle, with spin–orbit coupling in the valence edge. It and the interface energy are means of the cell's two interfaces. The interface energy is against the bulk semiconductor and the strained contact, whose strain energy is the learned potential's, at the chemical potentials given, which are in the middle of any range that is left free, and against the pure element for any added atoms. That with no reservoir has each cell at the potentials that favour it least, of those that the two crystals allow. A relaxation has settled once its forces are under 0.12 eV/Å and the next step promises under 0.03 eV, or once they are under 0.35 eV/Å and two steps have gained under 0.03 eV.", "check_against_measurements": {"summary": "This method failed its comparison with measurements on such contacts. Against published electron barriers of 13 contacts on GaN and AlN, it was 1.16 eV off (root mean square), though studies of n-type and p-type layers differ by more than that among themselves. Within one study, the difference between two contacts was 1.00 eV off, which is worse than the 0.42 eV of predicting none. AlGaN₂, BN, most compounds and interface energies are unchecked. That comparison came before the search was made to favour stoichiometric faces, and a rerun of most of its cases was still worse than predicting none. The calculated gaps of GaN and AlN are 3.15 and 5.61 eV, against a measured 3.43 (Liu et al., MRS Proceedings) and 6.02 (Physical Review B 82, 075208, 2010). So these values are this method's, and aren't known to be a real contact's.", "properties": {}}, "notes": ["with one cell, the barrier is that of the arrangement found, and another search could give a different one", "every interface is clean and at 0 K; the search lets the outer 3 to 4 Å of each crystal mix, which for a reactive metal can take up most or all of the contact, as that may be only 11 Å thick", "the search is short and can miss the lowest arrangement, and the barriers have no image lowering or band bending", "the k-mesh is shifted to leave out the zone's centre, so states at a band's very edge aren't sampled; a negative barrier means that the Fermi level lies in the band, and its size is rough", "VASP supplied the band edges' small steps from the k-mesh to the true extrema, and the spin–orbit shift", "in choosing the cells, any more or less N than a stoichiometric face has was priced at whichever end of the semiconductor's range of chemical potentials favours it least"], "electron_barrier_eV": 3.06, "hole_barrier_eV": 2.72, "hse06_band_gap_eV": 5.78, "interface_energy_J_per_m2": 3.05, "interface_energy_with_no_reservoir_J_per_m2": 3.53, "values_are": "means over the cells", "cells_without_a_result": 0, "barrier_standard_error_eV": 0.27, "barrier_standard_error_is": "from the 0.27 eV by which such a contact's cells usually scatter", "chemical_potentials_against_the_elements_eV": {"B": -1.32, "N": -1.32, "Ir": -0.37, "Si": -0.74}, "cells": [{"contact_face": "(100)", "contact_strains_percent": [-3.8, -5.8], "area_angstrom2": 55.4, "formula": "B96Ir41N96Si25", "electron_barrier_eV": 3.06, "hole_barrier_eV": 2.72, "interface_energy_J_per_m2": 3.05, "rough_electron_barriers_at_the_semiconductors_upper_and_lower_faces_from_the_field_in_its_middle_eV": [2.94, 3.19], "k_mesh": [4, 4, 1], "largest_force_eV_per_angstrom": 0.19, "relaxation_settled": true, "thickest_mixed_layer_angstrom": 0.0, "contact_atoms": 66, "contact_atoms_over_3.6_angstrom_from_the_semiconductors": 45, "structure_from_the_learned_potential": {"lattice_angstrom": [[0.0, 7.227, 0.0], [-7.665, 0.0, 0.0], [1.274, -0.718, 36.901]], "species": ["Si", "Si", "Si", "Si", "Ir", "Ir", "Ir", "Ir", "Ir", "Ir", "Ir", "Ir", "Si", "Si", "Si", "Si", "B", "B", "B", "N", "N", "N", "N", "N", "B", "B", "N", "B", "N", "N", "B", "B", "B", "N", "N", "N", "B", "B", "N", "B", "B", "N", "N", "N", "B", "B", "B", "N", "B", "N", "N", "B", "B", "B", "B", "N", "B", "N", "B", "N", "N", "N", "N", "B", "B", "B", "B", "N", "N", "B", "N", "N", "N", "B", "B", "N", "N", "N", "N", "N", "N", "N", "B", "B", "B", "B", "B", "B", "N", "N", "N", "N", "N", "N", "B", "B", "B", "B", "B", "B", "N", "N", "N", "N", "N", "N", "B", "B", "B", "B", "B", "B", "N", "N", "N", "N", "N", "N", "B", "B", "B", "B", "B", "B", "N", "N", "N", "N", "N", "N", "B", "B", "B", "B", "B", "B", "N", "N", "N", "N", "N", "N", "B", "B", "B", "B", "B", "B", "N", "B", "N", "N", "N", "B", "N", "B", "B", "B", "B", "N", "N", "N", "B", "B", "N", "B", "B", "N", "N", "B", "N", "B", "N", "B", "B", "B", "N", "N", "N", "B", "B", "N", "B", "N", "B", "N", "N", "B", "B", "B", "N", "N", "B", "N", "B", "N", "N", "N", "B", "N", "B", "N", "B", "B", "B", "N", "N", "B", "Ir", "Si", "Si", "Si", "Si", "Si", "Ir", "Ir", "Ir", "Ir", "Ir", "Ir", "Ir", "Ir", "Si", "Si", "Si", "Si", "Ir", "Ir", "Ir", "Ir", "Ir", "Ir", "Ir", "Ir", "Si", "Si", "Si", "Si", "Ir", "Ir", "Ir", "Ir", "Ir", "Ir", "Ir", "Ir", "Si", "Si", "Si", "Si", "Ir", "Ir", "Ir", "Ir", "Ir", "Ir", "Ir", "Ir"], "cartesian_positions_angstrom": [[-0.545, 5.29, -14.03], [-4.548, 5.289, -14.028], [-6.385, 1.731, -13.993], [-2.552, 1.615, -13.929], [-2.547, 6.419, -13.601], [-6.38, 6.769, -13.35], [-6.384, 3.844, -12.847], [-2.552, 3.724, -12.573], [-4.012, 1.206, -11.979], [-1.102, 1.214, -11.971], [-4.526, 5.633, -11.573], [-0.576, 5.636, -11.569], [-6.392, 0.869, -11.42], [-0.397, 3.32, -11.257], [-4.703, 3.317, -11.257], [-2.552, 6.798, -11.13], [-1.313, 1.872, -9.598], [-3.797, 1.874, -9.594], [-6.384, 1.845, -9.591], [-0.014, 2.726, -9.563], [-5.094, 2.725, -9.566], [-2.556, 2.675, -9.509], [-5.128, 6.228, -9.495], [-7.642, 6.238, -9.5], [-1.252, 5.468, -9.459], [-3.847, 5.468, -9.463], [-2.551, 6.291, -9.43], [-6.388, 5.537, -9.328], [-1.269, 0.891, -8.336], [-3.832, 0.891, -8.341], [-2.553, 3.575, -8.311], [-5.101, 0.03, -8.319], [-7.66, 0.031, -8.313], [-6.38, 0.911, -8.328], [-1.28, 4.478, -8.293], [-3.829, 4.477, -8.299], [-0.01, 3.598, -8.293], [-5.094, 3.595, -8.296], [-6.383, 4.47, -8.295], [-2.551, 0.021, -8.258], [-1.283, 1.806, -7.018], [-7.655, 6.32, -7.023], [-7.67, 2.702, -7.02], [-5.104, 6.328, -7.027], [-3.832, 1.804, -7.024], [-6.386, 1.806, -7.02], [-3.825, 5.412, -7.002], [-5.107, 2.704, -7.022], [-1.273, 5.413, -6.996], [-2.56, 2.702, -7.007], [-2.55, 6.323, -7.005], [-6.376, 5.428, -6.986], [-5.109, 0.008, -5.739], [-2.55, 3.602, -5.733], [-7.66, 0.006, -5.744], [-1.274, 0.896, -5.751], [-7.663, 3.612, -5.742], [-6.386, 4.519, -5.742], [-5.108, 3.609, -5.741], [-3.83, 4.508, -5.743], [-1.276, 4.512, -5.736], [-6.389, 0.906, -5.754], [-3.83, 0.9, -5.755], [-2.553, -0.003, -5.733], [-3.828, 1.804, -4.47], [-6.38, 1.802, -4.469], [-1.269, 1.803, -4.469], [-5.109, 6.32, -4.47], [-2.549, 2.701, -4.464], [-6.388, 5.424, -4.459], [-7.666, 6.326, -4.476], [-5.106, 2.708, -4.47], [-7.657, 2.707, -4.474], [-1.271, 5.418, -4.46], [-3.832, 5.415, -4.464], [-2.553, 6.316, -4.465], [-1.278, 4.517, -3.194], [-1.278, 0.903, -3.194], [-6.387, 4.517, -3.194], [-6.387, 0.903, -3.194], [-3.832, 4.517, -3.194], [-3.832, 0.903, -3.194], [0.0, 0.0, -3.194], [0.0, 3.613, -3.194], [-5.11, 0.0, -3.194], [-5.11, 3.613, -3.194], [-2.555, 0.0, -3.194], [-2.555, 3.613, -3.194], [0.0, 6.323, -1.916], [0.0, 2.71, -1.916], [-5.11, 6.323, -1.916], [-5.11, 2.71, -1.916], [-2.555, 6.323, -1.916], [-2.555, 2.71, -1.916], [-6.387, 1.807, -1.916], [-6.387, 5.42, -1.916], [-3.832, 1.807, -1.916], [-3.832, 5.42, -1.916], [-1.278, 1.807, -1.916], [-1.278, 5.42, -1.916], [-6.387, 0.903, -0.639], [-6.387, 4.517, -0.639], [-3.832, 0.903, -0.639], [-3.832, 4.517, -0.639], [-1.278, 0.903, -0.639], [-1.278, 4.517, -0.639], [-5.11, 3.613, -0.639], [-5.11, 7.227, -0.639], [-2.555, 3.613, -0.639], [-2.555, 7.227, -0.639], [0.0, 3.613, -0.639], [0.0, 7.227, -0.639], [-5.11, 2.71, 0.639], [-5.11, 6.323, 0.639], [-2.555, 2.71, 0.639], [-2.555, 6.323, 0.639], [-7.665, 2.71, 0.639], [-7.665, 6.323, 0.639], [-3.832, 5.42, 0.639], [-3.832, 1.807, 0.639], [-1.278, 5.42, 0.639], [-1.278, 1.807, 0.639], [-6.387, 5.42, 0.639], [-6.387, 1.807, 0.639], [-3.832, 4.517, 1.916], [-3.832, 0.903, 1.916], [-1.278, 4.517, 1.916], [-1.278, 0.903, 1.916], [-6.387, 4.517, 1.916], [-6.387, 0.903, 1.916], [-2.555, 0.0, 1.916], [-2.555, 3.613, 1.916], [0.0, 0.0, 1.916], [0.0, 3.613, 1.916], [-5.11, 0.0, 1.916], [-5.11, 3.613, 1.916], [-2.555, 6.323, 3.194], [-2.555, 2.71, 3.194], [0.0, 6.323, 3.194], [0.0, 2.71, 3.194], [-5.11, 6.323, 3.194], [-5.11, 2.71, 3.194], [-1.278, 1.807, 3.194], [-1.278, 5.42, 3.194], [-6.387, 1.807, 3.194], [-6.387, 5.42, 3.194], [-3.832, 1.807, 3.194], [-3.832, 5.42, 3.194], [-1.281, 4.509, 4.459], [-2.556, 0.0, 4.464], [-3.837, 4.514, 4.468], [-1.278, 0.904, 4.47], [-6.384, 4.507, 4.469], [-7.667, -0.003, 4.459], [-6.389, 0.894, 4.468], [-2.559, 3.612, 4.464], [-7.665, 3.612, 4.463], [-5.106, 3.609, 4.467], [-5.107, 0.002, 4.466], [-3.834, 0.905, 4.477], [-7.664, 6.315, 5.73], [-2.559, 6.317, 5.733], [-1.28, 5.411, 5.723], [-3.836, 5.417, 5.733], [-2.567, 2.711, 5.746], [-1.284, 1.818, 5.732], [-6.382, 5.42, 5.727], [-0.004, 2.711, 5.747], [-5.111, 2.702, 5.755], [-6.392, 1.818, 5.726], [-5.109, 6.325, 5.75], [-3.834, 1.808, 5.75], [-1.28, 4.492, 6.987], [-7.671, 0.011, 6.979], [-2.554, 0.004, 6.987], [-2.563, 3.61, 7.009], [-6.388, 4.509, 7.004], [-1.283, 0.915, 7.003], [-3.843, 4.505, 7.009], [-7.662, 3.609, 7.008], [-5.115, 3.607, 7.02], [-6.393, 0.916, 7.012], [-5.118, 0.012, 7.015], [-3.838, 0.905, 7.038], [-1.275, 5.4, 8.218], [-2.54, 6.299, 8.242], [-0.012, 6.303, 8.232], [-6.399, 5.423, 8.25], [-3.826, 5.43, 8.247], [-1.284, 1.825, 8.283], [-5.117, 6.302, 8.307], [-2.559, 2.696, 8.322], [-6.4, 1.796, 8.312], [-7.67, 2.694, 8.323], [-3.823, 1.797, 8.327], [-5.112, 2.681, 8.383], [-1.276, 4.553, 9.475], [-1.282, 0.877, 9.476], [-0.08, 7.169, 9.487], [-6.403, 4.538, 9.489], [-2.478, 7.163, 9.495], [-3.815, 4.54, 9.488], [-2.525, 3.674, 9.55], [-0.026, 3.675, 9.552], [-5.111, 7.192, 9.557], [-3.809, 0.798, 9.572], [-6.412, 0.805, 9.566], [-5.11, 3.716, 9.603], [-1.272, 5.922, 11.119], [-6.626, 5.187, 11.178], [-3.584, 5.186, 11.18], [-3.903, 1.436, 11.258], [-6.313, 1.44, 11.259], [-1.275, 1.198, 11.282], [-2.513, 3.152, 11.716], [-0.04, 3.157, 11.721], [-5.108, 3.406, 11.959], [-5.107, 6.705, 12.063], [-7.493, 0.348, 12.994], [-2.722, 0.351, 12.997], [-3.249, 4.875, 13.755], [-6.957, 4.872, 13.757], [-7.019, 2.561, 14.171], [-3.196, 2.563, 14.175], [-1.272, 6.064, 14.392], [-5.104, 6.037, 14.618], [-5.109, 1.193, 14.517], [-1.274, 1.355, 14.998], [-5.103, 3.822, 15.591], [-1.27, 3.948, 15.597], [-7.046, 6.754, 15.853], [-3.165, 6.755, 15.852], [-7.008, 2.208, 16.662], [-3.201, 2.21, 16.665], [-7.02, 4.582, 17.003], [-3.187, 4.582, 17.001], [-5.105, 0.945, 17.171], [-1.273, 0.975, 17.375], [-5.105, 5.874, 17.622], [-1.272, 5.888, 17.699], [-5.104, 3.135, 18.403], [-1.27, 3.173, 18.39], [-7.004, 0.342, 18.79], [-3.21, 0.342, 18.79], [-7.002, 4.861, 19.424], [-3.211, 4.861, 19.422], [-7.043, 2.549, 19.905], [-3.169, 2.55, 19.903], [-5.106, 6.173, 20.095], [-1.275, 6.109, 20.148], [-5.107, 1.281, 20.524], [-1.275, 1.218, 20.536], [-5.107, 4.024, 21.28], [-1.274, 3.947, 21.141], [-7.006, 6.76, 21.592], [-3.207, 6.759, 21.592], [-7.068, 2.235, 22.323], [-3.154, 2.235, 22.319]]}, "structure_relaxed_in_r2scan": {"lattice_angstrom": [[0.0, 7.227, 0.0], [-7.665, 0.0, 0.0], [1.279, -0.917, 37.12]], "species": ["Si", "Si", "Si", "Si", "Ir", "Ir", "Ir", "Ir", "Ir", "Ir", "Ir", "Ir", "Si", "Si", "Si", "Si", "B", "B", "B", "N", "N", "N", "N", "N", "B", "B", "N", "B", "N", "N", "B", "B", "B", "N", "N", "N", "B", "B", "N", "B", "B", "N", "N", "N", "B", "B", "B", "N", "B", "N", "N", "B", "B", "B", "B", "N", "B", "N", "B", "N", "N", "N", "N", "B", "B", "B", "B", "N", "N", "B", "N", "N", "N", "B", "B", "N", "N", "N", "N", "N", "N", "N", "B", "B", "B", "B", "B", "B", "N", "N", "N", "N", "N", "N", "B", "B", "B", "B", "B", "B", "N", "N", "N", "N", "N", "N", "B", "B", "B", "B", "B", "B", "N", "N", "N", "N", "N", "N", "B", "B", "B", "B", "B", "B", "N", "N", "N", "N", "N", "N", "B", "B", "B", "B", "B", "B", "N", "N", "N", "N", "N", "N", "B", "B", "B", "B", "B", "B", "N", "B", "N", "N", "N", "B", "N", "B", "B", "B", "B", "N", "N", "N", "B", "B", "N", "B", "B", "N", "N", "B", "N", "B", "N", "B", "B", "B", "N", "N", "N", "B", "B", "N", "B", "N", "B", "N", "N", "B", "B", "B", "N", "N", "B", "N", "B", "N", "N", "N", "B", "N", "B", "N", "B", "B", "B", "N", "N", "B", "Ir", "Si", "Si", "Si", "Si", "Si", "Ir", "Ir", "Ir", "Ir", "Ir", "Ir", "Ir", "Ir", "Si", "Si", "Si", "Si", "Ir", "Ir", "Ir", "Ir", "Ir", "Ir", "Ir", "Ir", "Si", "Si", "Si", "Si", "Ir", "Ir", "Ir", "Ir", "Ir", "Ir", "Ir", "Ir", "Si", "Si", "Si", "Si", "Ir", "Ir", "Ir", "Ir", "Ir", "Ir", "Ir", "Ir"], "cartesian_positions_angstrom": [[-0.517, 5.26, -14.013], [-4.592, 5.259, -14.014], [-6.387, 1.669, -14.182], [-2.554, 1.554, -14.088], [-2.555, 6.352, -13.558], [-6.386, 6.81, -13.218], [-6.387, 3.64, -12.801], [-2.555, 3.66, -12.687], [-3.972, 1.181, -12.039], [-1.14, 1.182, -12.035], [-4.528, 5.589, -11.623], [-0.582, 5.59, -11.623], [-6.388, 1.207, -11.543], [-0.492, 3.297, -11.248], [-4.617, 3.295, -11.248], [-2.556, 6.778, -11.135], [-1.324, 1.882, -9.555], [-3.79, 1.883, -9.552], [-6.389, 1.868, -9.61], [-0.032, 2.732, -9.552], [-5.082, 2.733, -9.551], [-2.557, 2.686, -9.515], [-5.129, 6.243, -9.523], [-7.645, 6.242, -9.524], [-1.252, 5.482, -9.461], [-3.858, 5.482, -9.46], [-2.555, 6.298, -9.434], [-6.387, 5.551, -9.336], [-1.272, 0.895, -8.334], [-3.836, 0.896, -8.333], [-2.555, 3.591, -8.316], [-5.114, 0.04, -8.345], [-7.661, 0.037, -8.345], [-6.388, 0.924, -8.339], [-1.282, 4.494, -8.298], [-3.828, 4.495, -8.296], [-0.015, 3.616, -8.301], [-5.096, 3.618, -8.301], [-6.389, 4.486, -8.3], [-2.554, 0.022, -8.265], [-1.278, 1.812, -7.026], [-7.662, 6.331, -7.028], [-7.667, 2.709, -7.023], [-5.114, 6.332, -7.029], [-3.834, 1.813, -7.025], [-6.388, 1.811, -7.037], [-3.834, 5.426, -7.016], [-5.11, 2.71, -7.024], [-1.276, 5.424, -7.016], [-2.556, 2.703, -7.006], [-2.553, 6.329, -6.998], [-6.387, 5.433, -7.0], [-5.11, 0.002, -5.75], [-2.555, 3.605, -5.742], [-7.664, 0.004, -5.751], [-1.277, 0.902, -5.75], [-7.668, 3.613, -5.749], [-6.387, 4.515, -5.746], [-5.107, 3.612, -5.748], [-3.831, 4.517, -5.746], [-1.28, 4.517, -5.744], [-6.386, 0.904, -5.755], [-3.834, 0.902, -5.749], [-2.556, -0.002, -5.736], [-3.835, 1.807, -4.471], [-6.389, 1.806, -4.474], [-1.274, 1.807, -4.472], [-5.111, 6.323, -4.469], [-2.554, 2.706, -4.463], [-6.388, 5.42, -4.468], [-7.663, 6.325, -4.47], [-5.113, 2.711, -4.47], [-7.664, 2.713, -4.471], [-1.275, 5.421, -4.468], [-3.833, 5.42, -4.469], [-2.554, 6.322, -4.462], [-1.278, 4.517, -3.194], [-1.278, 0.903, -3.194], [-6.387, 4.517, -3.194], [-6.387, 0.903, -3.194], [-3.832, 4.517, -3.194], [-3.832, 0.903, -3.194], [0.0, 0.0, -3.194], [0.0, 3.613, -3.194], [-5.11, 0.0, -3.194], [-5.11, 3.613, -3.194], [-2.555, 0.0, -3.194], [-2.555, 3.613, -3.194], [0.0, 6.323, -1.916], [0.0, 2.71, -1.916], [-5.11, 6.323, -1.916], [-5.11, 2.71, -1.916], [-2.555, 6.323, -1.916], [-2.555, 2.71, -1.916], [-6.387, 1.807, -1.916], [-6.387, 5.42, -1.916], [-3.832, 1.807, -1.916], [-3.832, 5.42, -1.916], [-1.278, 1.807, -1.916], [-1.278, 5.42, -1.916], [-6.387, 0.903, -0.639], [-6.387, 4.517, -0.639], [-3.832, 0.903, -0.639], [-3.832, 4.517, -0.639], [-1.278, 0.903, -0.639], [-1.278, 4.517, -0.639], [-5.11, 3.613, -0.639], [-5.11, 7.227, -0.639], [-2.555, 3.613, -0.639], [-2.555, 7.227, -0.639], [0.0, 3.613, -0.639], [0.0, 7.227, -0.639], [-5.11, 2.71, 0.639], [-5.11, 6.323, 0.639], [-2.555, 2.71, 0.639], [-2.555, 6.323, 0.639], [-7.665, 2.71, 0.639], [-7.665, 6.323, 0.639], [-3.832, 5.42, 0.639], [-3.832, 1.807, 0.639], [-1.278, 5.42, 0.639], [-1.278, 1.807, 0.639], [-6.387, 5.42, 0.639], [-6.387, 1.807, 0.639], [-3.832, 4.517, 1.916], [-3.832, 0.903, 1.916], [-1.278, 4.517, 1.916], [-1.278, 0.903, 1.916], [-6.387, 4.517, 1.916], [-6.387, 0.903, 1.916], [-2.555, 0.0, 1.916], [-2.555, 3.613, 1.916], [0.0, 0.0, 1.916], [0.0, 3.613, 1.916], [-5.11, 0.0, 1.916], [-5.11, 3.613, 1.916], [-2.555, 6.323, 3.194], [-2.555, 2.71, 3.194], [0.0, 6.323, 3.194], [0.0, 2.71, 3.194], [-5.11, 6.323, 3.194], [-5.11, 2.71, 3.194], [-1.278, 1.807, 3.194], [-1.278, 5.42, 3.194], [-6.387, 1.807, 3.194], [-6.387, 5.42, 3.194], [-3.832, 1.807, 3.194], [-3.832, 5.42, 3.194], [-1.275, 4.513, 4.462], [-2.556, 0.001, 4.465], [-3.835, 4.515, 4.468], [-1.277, 0.904, 4.464], [-6.387, 4.515, 4.468], [-7.663, 0.0, 4.466], [-6.386, 0.905, 4.473], [-2.557, 3.613, 4.469], [-7.662, 3.608, 4.472], [-5.111, 3.613, 4.474], [-5.111, 0.0, 4.474], [-3.835, 0.903, 4.473], [-7.665, 6.321, 5.735], [-2.557, 6.323, 5.735], [-1.279, 5.413, 5.73], [-3.834, 5.414, 5.744], [-2.558, 2.708, 5.75], [-1.279, 1.806, 5.74], [-6.385, 5.417, 5.741], [0.004, 2.702, 5.751], [-5.11, 2.706, 5.764], [-6.384, 1.804, 5.758], [-5.108, 6.322, 5.756], [-3.834, 1.808, 5.753], [-1.277, 4.5, 6.995], [-7.665, 0.008, 7.003], [-2.553, 0.01, 7.003], [-2.56, 3.609, 7.027], [-6.382, 4.509, 7.018], [-1.276, 0.914, 7.004], [-3.839, 4.506, 7.02], [-7.659, 3.608, 7.025], [-5.112, 3.605, 7.049], [-6.387, 0.912, 7.044], [-5.111, 0.014, 7.031], [-3.833, 0.91, 7.034], [-1.277, 5.414, 8.237], [-2.548, 6.308, 8.245], [-0.006, 6.309, 8.247], [-6.394, 5.428, 8.274], [-3.827, 5.428, 8.275], [-1.278, 1.843, 8.29], [-5.111, 6.311, 8.313], [-2.558, 2.71, 8.338], [-6.398, 1.804, 8.353], [-7.663, 2.711, 8.337], [-3.819, 1.797, 8.348], [-5.106, 2.686, 8.403], [-1.277, 4.569, 9.49], [-1.278, 0.892, 9.456], [-0.093, 7.168, 9.497], [-6.4, 4.549, 9.514], [-2.463, 7.166, 9.496], [-3.821, 4.547, 9.513], [-2.531, 3.684, 9.584], [-0.023, 3.684, 9.584], [-5.108, 7.201, 9.563], [-3.806, 0.793, 9.594], [-6.411, 0.792, 9.593], [-5.111, 3.722, 9.629], [-1.278, 5.974, 11.116], [-6.65, 5.164, 11.224], [-3.571, 5.164, 11.223], [-3.913, 1.398, 11.305], [-6.307, 1.398, 11.305], [-1.278, 1.167, 11.261], [-2.507, 3.101, 11.74], [-0.048, 3.1, 11.742], [-5.11, 3.377, 11.986], [-5.11, 6.682, 12.109], [-7.51, 0.269, 13.02], [-2.708, 0.27, 13.02], [-3.278, 4.805, 13.741], [-6.94, 4.805, 13.742], [-7.004, 2.508, 14.281], [-3.213, 2.508, 14.282], [-1.276, 5.973, 14.388], [-5.109, 5.925, 14.725], [-5.109, 1.057, 14.539], [-1.276, 1.26, 15.023], [-5.108, 3.688, 15.521], [-1.277, 3.867, 15.521], [-7.098, 6.603, 15.891], [-3.12, 6.603, 15.891], [-7.032, 2.13, 16.718], [-3.185, 2.129, 16.719], [-7.038, 4.42, 17.119], [-3.18, 4.42, 17.118], [-5.109, 0.82, 17.198], [-1.276, 0.804, 17.42], [-5.108, 5.718, 17.644], [-1.276, 5.7, 17.776], [-5.109, 2.934, 18.568], [-1.276, 2.954, 18.574], [-6.981, 0.24, 18.799], [-3.236, 0.24, 18.8], [-6.997, 4.771, 19.515], [-3.22, 4.77, 19.515], [-7.048, 2.436, 20.057], [-3.169, 2.436, 20.058], [-5.108, 6.046, 20.155], [-1.276, 5.97, 20.214], [-5.109, 1.078, 20.604], [-1.276, 0.984, 20.627], [-5.108, 4.002, 21.512], [-1.276, 3.844, 21.277], [-6.983, 6.557, 21.951], [-3.235, 6.555, 21.948], [-7.065, 2.078, 22.414], [-3.152, 2.076, 22.415]]}}], "notes_on_the_results": {"notes": ["the search could add or remove atoms at the chemical potentials given, as if from a reservoir, and the interface energy includes what that gained; had the two crystals been their only source, with pure elements left over, the same cells would give 3.53 J/m², or less if those elements reacted in turn"]}, "run_times": ["structure search with the learned potential PET-MAD, 2 runs (164 to 258 atoms): 1,498 to 1,550 s each on 16 vCPUs (AMD EPYC).", "r²SCAN relaxation in our DFT code (258 atoms): 499 s on 16 vCPUs (Intel Xeon).", "r²SCAN single point in our DFT code (258 atoms): 1,704 s on 16 vCPUs (Intel Xeon)."]}